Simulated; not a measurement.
{"formula": "Ca2P2Se6", "space_group": "R-3", "property": "orbital make-up of the electronic states", "method": {"name": "r²SCAN+rVV10, with Löwdin's projections of the states", "program": "our DFT code", "known_error": "In our tests on 61 crystals, our DFT code and VASP agreed within 0.05 eV on a centre and 1 point on a share nine times in ten, but another choice of orbitals often changes a share by 10 to 60% of itself, and typically moves a centre by 0.1 eV, or by 0.3 for an early metal's d and 0.7 for a metal's p."}, "notes": ["Our DFT code projects the states on free atoms' orbitals, made orthogonal by Löwdin's method, and our own script averages over energy, so counts and shares are approximate.", "A shell's centre is the mean energy of the middle 80% of its filled states, over all its element's atoms, and its marks are the means around their 10% and 90% points. Its count includes its share of the bonds, so a formally empty shell has one too.", "Energies are from the valence-band top, and states are counted down to −17 eV. A shell may have gaps between its marks, so its centre is a mean and needn't be a level. Weight in a distant band can pull a mark far out, and the centre too.", "The shares of the highest filled and the lowest empty state are means over any states that are degenerate with them. Those within 0.3 eV can differ, since a flatter band nearby can outweigh that state.", "The rest of the states lies in shells that aren't named, such as most elements' outer s, or in no orbital, as between the atoms. Most metals' empty p shells aren't projected on, so their neighbours' counts and shares take in part of that weight.", "The empty d shell of Ca is projected on for the shares, and not for the counts.", "The d shell of Ca is wide enough to take in part of the neighbours' states, so its weight in the filled states can be too high.", "These states are calculated without spin–orbit coupling, which would split Se 4p.", "The remaining notes are on the crystal's structure and ground state.", "The gap in r²SCAN+rVV10 is typically 20 to 30% too narrow, by our tests."], "values": {"filled_shells": {"P 3p": {"electrons_per_atom": 3.0, "centre_eV": null, "lower_mark_eV": null, "upper_mark_eV": -2.5}, "Se 4p": {"electrons_per_atom": 4.7, "centre_eV": -1.56, "lower_mark_eV": -4.8, "upper_mark_eV": -0.2}}, "shares_within_0.3_eV_of_the_valence_band_top_percent": {"Se 4p": 90, "Ca 3d": 5, "P 3p": 2, "the rest": 3}, "shares_within_0.3_eV_of_the_conduction_band_bottom_percent": {"Ca 3d": 38, "Se 4p": 27, "P 3p": 13, "the rest": 21}, "shares_of_the_highest_filled_state_percent": {"Se 4p": 90, "Ca 3d": 5, "P 3p": 1, "the rest": 3}, "shares_of_the_lowest_empty_state_percent": {"Ca 3d": 42, "Se 4p": 25, "P 3p": 12, "the rest": 20}}, "structure": {"cell": {"a": 6.786, "c": 20.154}, "sites": [["Ca", "6c", 0, 0, 0.1834], ["P", "6c", 0, 0, 0.4445], ["Se", "18f", 0.0032, 0.3834, 0.2541]], "relaxed_in": "r²SCAN+rVV10", "starting_structure": "a guess, made by putting other elements into another crystal's structure, and relaxing or resizing it with learned potentials"}, "ground_state": {"method": "r²SCAN+rVV10", "program": "our DFT code", "energy_above_hull_meV_per_atom": 47, "magnetic_order": "none"}, "notes_on_the_results": {"notes": ["Part of P 3p lies far down, among the s bands, which pull its lower mark down to −12.3 eV, and can pull its centre too, which comes out at −5.95 eV, so neither is given as a value.", "The remaining notes are on the crystal's structure and ground state.", "The crystal lies 47 meV per atom above another structure of this formula, a measured one (COD 1536182) in space group P2_1/c."]}, "run_times": {"this_property": ["Our DFT code, r²SCAN+rVV10 single point with density of states, 2 runs (10 atoms, 5×5×5 k-mesh, 10×10×10 k-mesh for the density of states): 22 s each on 16 vCPUs (AMD EPYC).", "Of these, the runs added for the analysis of the shells (methods run: r²SCAN+rVV10) used 5.9 vCPU-minutes.", "Of these, the runs added for the analysis of the band edges (methods run: r²SCAN+rVV10) used 5.9 vCPU-minutes.", "A calculation may also rest on runs that weren't added for it."]}}